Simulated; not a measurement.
{"material": "TiC on O-terminated diamond(001)", "family": "contacts to diamond", "design": {"semiconductor": "diamond", "face": "(001)", "contact": "TiC", "termination": "O"}, "name": "TiC on O-terminated diamond(001)", "semiconductor": "diamond", "semiconductor_face": "(001)", "contact": "TiC", "contact_structure": "rock salt", "contact_space_group": "Fm-3m", "spin": "none, so any magnetic order is left out", "terminating_element": "O", "segregated_element": null, "method": "Periodic cells of alternating semiconductor and contact, each with two interfaces and its own orientation of the contact, which takes the strain. The learned potential PET-MAD chose each cell's endings and arrangement. Our DFT code then relaxed all but the semiconductor's middle in r²SCAN (PAW, 480 eV). A barrier joins r²SCAN's Fermi level to the bulk's HSE06 band edges through the electrostatic potential in that middle, with spin–orbit coupling in the valence edge. It and the interface energy are means of the cell's two interfaces. The interface energy is against the bulk semiconductor and the strained contact, whose strain energy is the learned potential's, at the chemical potentials given, which are in the middle of any range that is left free, and against the pure element for any added atoms. That with no reservoir has each cell at the potentials that favour it least, of those that the two crystals allow. A relaxation has settled once its forces are under 0.12 eV/Å and the next step promises under 0.03 eV, or once they are under 0.35 eV/Å and two steps have gained under 0.03 eV.", "check_against_measurements": {"summary": "This method failed its comparison with measurements on such contacts. Against published hole barriers of 38 contacts on bare or terminated diamond, it was 0.62 eV off (root mean square), and 0.31 eV too high on average. The difference between two contacts or terminations was 0.66 eV off, which ties with the 0.67 eV of predicting none. Compounds and interface energies are unchecked. That comparison came before terminated faces were made to keep their order, and a rerun of most of those cases was no better. The calculated gap is 5.30 eV, against a measured 5.47 (as quoted by Baumann and Nemanich, Journal of Applied Physics 83, 2072, 1998). So these values are this method's, and aren't known to be a real contact's.", "properties": {}}, "notes": ["with one cell, the barrier is that of the arrangement found, and another search could give a different one", "the interface energy includes the added atoms' binding, against their own gas or crystal, so it can be negative", "every interface is clean and at 0 K; the search lets the outer 3 to 4 Å of each crystal mix, which for a reactive metal can take up most or all of the contact, as that may be only 11 Å thick", "the search is short and can miss the lowest arrangement, and the barriers have no image lowering or band bending", "the k-mesh is shifted to leave out the zone's centre, so states at a band's very edge aren't sampled; a negative barrier means that the Fermi level lies in the band, and its size is rough", "VASP supplied the band edges' small steps from the k-mesh to the true extrema, and the spin–orbit shift", "each face has one terminating atom for each of its outer atoms, and the search favoured arrangements that keep that layer on it under the contact"], "electron_barrier_eV": 3.38, "hole_barrier_eV": 1.91, "hse06_band_gap_eV": 5.3, "interface_energy_J_per_m2": -4.54, "interface_energy_with_no_reservoir_J_per_m2": -4.54, "values_are": "means over the cells", "cells_without_a_result": 0, "barrier_standard_error_eV": 0.52, "barrier_standard_error_is": "from the 0.52 eV by which such a contact's cells usually scatter", "chemical_potentials_against_the_elements_eV": {"C": 0.0, "Ti": -2.09}, "cells": [{"contact_face": "(111)", "contact_strains_percent": [-1.3, -5.0], "area_angstrom2": 38.0, "formula": "C157O12Ti30", "electron_barrier_eV": 3.38, "hole_barrier_eV": 1.91, "interface_energy_J_per_m2": -4.54, "k_mesh": [6, 4, 1], "largest_force_eV_per_angstrom": 0.276, "relaxation_settled": true, "thickest_mixed_layer_angstrom": 0.0, "contact_atoms": 55, "contact_atoms_over_3.6_angstrom_from_the_semiconductors": 45, "structure_from_the_learned_potential": {"lattice_angstrom": [[-5.035, 0.0, 0.0], [-2.518, -7.553, 0.0], [-0.65, 2.111, 36.615]], "species": ["Ti", "Ti", "Ti", "Ti", "Ti", "C", "C", "C", "C", "C", "Ti", "Ti", "Ti", "Ti", "Ti", "O", "O", "O", "O", "O", "O", "C", "C", "C", "C", "C", "C", "C", "C", "C", "C", "C", "C", "C", "C", "C", "C", "C", "C", "C", "C", "C", "C", "C", "C", "C", "C", "C", "C", "C", "C", "C", "C", "C", "C", "C", "C", "C", "C", "C", "C", "C", "C", "C", "C", "C", "C", "C", "C", "C", "C", "C", "C", "C", "C", "C", "C", "C", "C", "C", "C", "C", "C", "C", "C", "C", "C", "C", "C", "C", "C", "C", "C", "C", "C", "C", "C", "C", "C", "C", "C", "C", "C", "C", "C", "C", "C", "C", "C", "C", "C", "C", "C", "C", "C", "C", "C", "C", "C", "C", "C", "C", "C", "C", "C", "C", "C", "C", "C", "C", "C", "C", "C", "C", "C", "C", "C", "C", "C", "C", "C", "C", "C", "C", "C", "C", "C", "C", "C", "C", "C", "C", "C", "O", "O", "O", "O", "O", "O", "Ti", "Ti", "Ti", "Ti", "Ti", "C", "C", "C", "C", "C", "Ti", "Ti", "Ti", "Ti", "Ti", "C", "C", "C", "C", "C", "Ti", "Ti", "Ti", "Ti", "Ti", "C", "C", "C", "C", "C", "Ti", "Ti", "Ti", "Ti", "Ti", "C", "C", "C", "C", "C"], "cartesian_positions_angstrom": [[-5.927, -3.703, -14.065], [-5.935, -6.729, -14.056], [-0.9, -0.677, -14.054], [-3.43, -5.21, -14.054], [-3.432, -2.197, -14.048], [-4.257, -3.698, -12.744], [-4.255, -6.716, -12.723], [-1.719, -2.197, -12.694], [-4.272, -0.69, -12.691], [-6.756, -5.223, -12.686], [-2.53, -3.711, -11.654], [-2.541, -0.677, -11.606], [-2.539, -6.72, -11.576], [-5.012, -5.183, -11.454], [-5.031, -2.251, -11.42], [-6.214, -3.759, -10.192], [-6.189, -6.314, -10.176], [-3.89, -3.754, -10.182], [-1.258, -1.204, -10.142], [-3.76, -1.258, -10.132], [-3.798, -6.237, -10.122], [-5.868, -3.753, -8.848], [-5.844, -6.301, -8.842], [-4.205, -3.752, -8.839], [-3.348, -1.275, -8.83], [-1.666, -1.261, -8.831], [-4.201, -6.284, -8.819], [-6.214, -5.026, -8.04], [-3.688, 0.002, -8.017], [-1.248, -2.512, -8.019], [-3.765, -2.514, -8.011], [-3.86, -5.025, -8.019], [-3.852, -7.549, -8.014], [-2.516, -5.038, -7.202], [-7.549, -7.543, -7.197], [-5.025, -2.449, -7.109], [-2.507, -2.591, -7.111], [-5.036, -5.022, -7.047], [-2.512, -0.004, -7.038], [-2.515, -6.288, -6.28], [-5.033, -1.23, -6.238], [-2.515, -3.802, -6.235], [-2.513, -1.278, -6.209], [-5.036, -3.755, -6.212], [-5.039, -6.29, -6.188], [-3.774, -1.258, -5.338], [-3.767, -6.292, -5.342], [-6.304, -6.292, -5.341], [-3.777, -3.775, -5.334], [-1.256, -1.257, -5.331], [-1.256, -3.778, -5.338], [-3.781, 0.004, -4.45], [-6.3, -5.036, -4.453], [-1.258, -2.521, -4.446], [-3.774, -7.552, -4.445], [-3.771, -5.035, -4.447], [-3.776, -2.511, -4.446], [-5.036, -5.036, -3.561], [-5.036, -2.518, -3.561], [-2.518, -5.036, -3.561], [-2.518, -2.518, -3.561], [-2.518, 0.0, -3.561], [0.0, 0.0, -3.561], [-5.036, -3.777, -2.67], [-5.036, -1.259, -2.67], [-2.518, -3.777, -2.67], [-2.518, -1.259, -2.67], [-5.036, -6.294, -2.67], [-2.518, -6.294, -2.67], [-3.777, -6.294, -1.78], [-3.777, -3.777, -1.78], [-6.294, -6.294, -1.78], [-6.294, -3.777, -1.78], [-1.259, -1.259, -1.78], [-3.777, -1.259, -1.78], [-3.777, -5.036, -0.89], [-3.777, -2.518, -0.89], [-6.294, -5.036, -0.89], [-1.259, -2.518, -0.89], [-1.259, 0.0, -0.89], [-3.777, 0.0, -0.89], [-2.518, -7.553, 0.0], [-2.518, -5.036, 0.0], [-5.036, -7.553, 0.0], [-5.036, -5.036, 0.0], [-5.036, -2.518, 0.0], [-2.518, -2.518, 0.0], [-2.518, -6.294, 0.89], [-2.518, -3.777, 0.89], [-5.036, -6.294, 0.89], [-5.036, -3.777, 0.89], [-5.036, -1.259, 0.89], [-2.518, -1.259, 0.89], [-3.777, -1.259, 1.78], [-6.294, -6.294, 1.78], [-1.259, -1.259, 1.78], [-3.777, -6.294, 1.78], [-3.777, -3.777, 1.78], [-1.259, -3.777, 1.78], [-6.294, -7.553, 2.67], [-6.294, -5.036, 2.67], [-3.777, -7.553, 2.67], [-3.777, -5.036, 2.67], [-3.777, -2.518, 2.67], [-1.259, -2.518, 2.67], [-2.518, -2.518, 3.561], [-5.036, -7.553, 3.561], [-5.036, -2.518, 3.561], [-2.518, -7.553, 3.561], [-2.518, -5.036, 3.561], [-5.036, -5.036, 3.561], [-5.034, -3.775, 4.446], [-5.035, -1.252, 4.448], [-5.036, -6.296, 4.447], [-2.521, -1.26, 4.448], [-2.52, -6.293, 4.451], [-2.523, -3.782, 4.45], [-6.294, -3.774, 5.335], [-3.777, -1.257, 5.337], [-6.292, -6.292, 5.337], [-3.781, -6.291, 5.339], [-1.26, -1.253, 5.334], [-3.782, -3.779, 5.342], [-3.778, 0.004, 6.225], [-6.291, -5.033, 6.229], [-3.782, -2.519, 6.223], [-1.261, -2.516, 6.224], [-3.789, -5.038, 6.231], [-1.261, 0.006, 6.228], [-2.522, -5.034, 7.077], [-5.035, -0.02, 7.102], [-2.522, -2.489, 7.101], [-5.041, -2.539, 7.124], [-5.038, -7.52, 7.123], [-5.039, -5.028, 7.165], [-2.527, -3.764, 7.929], [-2.514, -6.303, 7.938], [-2.521, -1.175, 8.003], [-5.034, -1.327, 8.004], [-5.047, -3.777, 8.086], [-5.037, -6.284, 8.089], [-3.708, -3.772, 8.901], [-1.263, -1.255, 8.904], [-3.777, -1.255, 8.913], [-3.694, -6.298, 8.906], [-1.352, -3.769, 8.91], [-6.37, -6.291, 8.924], [-3.355, -5.035, 9.709], [-1.685, -2.493, 9.72], [-3.365, -2.508, 9.726], [-0.827, -0.015, 9.729], [-1.712, -5.021, 9.732], [-4.198, -0.01, 9.735], [-3.76, -5.088, 11.012], [-1.277, -2.509, 11.021], [-3.775, -2.563, 11.036], [-1.15, -0.017, 11.07], [-6.395, -5.014, 11.066], [-3.854, -0.016, 11.082], [-5.04, -1.526, 12.31], [-2.541, -6.151, 12.338], [-5.018, -4.615, 12.467], [-2.496, -3.106, 12.491], [-2.507, -0.07, 12.542], [-5.799, -3.093, 13.581], [-5.833, -6.113, 13.578], [-3.315, -1.586, 13.584], [-3.299, -4.619, 13.613], [-0.779, -0.083, 13.634], [-1.604, -1.585, 14.938], [-4.136, -3.104, 14.943], [-4.124, -6.124, 14.943], [-1.62, -4.606, 14.947], [-4.145, -0.079, 14.954], [-4.961, -4.612, 16.191], [-2.443, -3.101, 16.191], [-4.96, -1.592, 16.19], [-2.444, -0.082, 16.195], [-2.441, -6.12, 16.191], [-0.755, -0.08, 17.483], [-5.789, -6.123, 17.477], [-3.272, -4.612, 17.48], [-5.79, -3.101, 17.478], [-3.271, -1.592, 17.476], [-4.102, -6.124, 18.753], [-1.584, -4.614, 18.753], [-4.102, -3.104, 18.753], [-1.584, -1.592, 18.752], [-4.102, -0.082, 18.753], [-4.93, -1.592, 20.023], [-2.414, -0.081, 20.03], [-2.413, -6.124, 20.027], [-4.931, -4.614, 20.026], [-2.414, -3.103, 20.029], [-0.727, -0.082, 21.315], [-5.762, -6.126, 21.315], [-3.243, -4.615, 21.314], [-5.763, -3.107, 21.314], [-3.242, -1.592, 21.31]]}, "structure_relaxed_in_r2scan": {"lattice_angstrom": [[-5.035, 0.0, 0.0], [-2.518, -7.553, 0.0], [-0.652, 2.074, 36.532]], "species": ["Ti", "Ti", "Ti", "Ti", "Ti", "C", "C", "C", "C", "C", "Ti", "Ti", "Ti", "Ti", "Ti", "O", "O", "O", "O", "O", "O", "C", "C", "C", "C", "C", "C", "C", "C", "C", "C", "C", "C", "C", "C", "C", "C", "C", "C", "C", "C", "C", "C", "C", "C", "C", "C", "C", "C", "C", "C", "C", "C", "C", "C", "C", "C", "C", "C", "C", "C", "C", "C", "C", "C", "C", "C", "C", "C", "C", "C", "C", "C", "C", "C", "C", "C", "C", "C", "C", "C", "C", "C", "C", "C", "C", "C", "C", "C", "C", "C", "C", "C", "C", "C", "C", "C", "C", "C", "C", "C", "C", "C", "C", "C", "C", "C", "C", "C", "C", "C", "C", "C", "C", "C", "C", "C", "C", "C", "C", "C", "C", "C", "C", "C", "C", "C", "C", "C", "C", "C", "C", "C", "C", "C", "C", "C", "C", "C", "C", "C", "C", "C", "C", "C", "C", "C", "C", "C", "C", "C", "C", "C", "O", "O", "O", "O", "O", "O", "Ti", "Ti", "Ti", "Ti", "Ti", "C", "C", "C", "C", "C", "Ti", "Ti", "Ti", "Ti", "Ti", "C", "C", "C", "C", "C", "Ti", "Ti", "Ti", "Ti", "Ti", "C", "C", "C", "C", "C", "Ti", "Ti", "Ti", "Ti", "Ti", "C", "C", "C", "C", "C"], "cartesian_positions_angstrom": [[-5.916, -3.676, -14.066], [-5.922, -6.697, -14.06], [-0.892, -0.647, -14.061], [-3.412, -5.184, -14.074], [-3.415, -2.168, -14.064], [-4.258, -3.667, -12.735], [-4.249, -6.688, -12.728], [-1.722, -2.166, -12.691], [-4.264, -0.666, -12.684], [-6.756, -5.19, -12.692], [-2.521, -3.691, -11.63], [-2.53, -0.655, -11.603], [-2.536, -6.672, -11.578], [-4.982, -5.17, -11.486], [-5.009, -2.202, -11.466], [-6.268, -3.765, -10.176], [-6.183, -6.325, -10.193], [-3.929, -3.753, -10.196], [-1.251, -1.203, -10.146], [-3.736, -1.281, -10.142], [-3.787, -6.226, -10.121], [-5.884, -3.765, -8.846], [-5.84, -6.299, -8.854], [-4.219, -3.761, -8.851], [-3.348, -1.279, -8.834], [-1.666, -1.257, -8.834], [-4.196, -6.284, -8.82], [-6.221, -5.035, -8.033], [-3.688, 0.002, -8.031], [-1.258, -2.516, -8.024], [-3.779, -2.519, -8.021], [-3.861, -5.024, -8.014], [-3.845, -7.55, -8.011], [-2.519, -5.038, -7.204], [-7.544, -7.542, -7.2], [-5.038, -2.444, -7.113], [-2.518, -2.584, -7.118], [-5.04, -5.026, -7.043], [-2.514, -0.003, -7.042], [-2.512, -6.291, -6.279], [-5.03, -1.226, -6.24], [-2.512, -3.8, -6.243], [-2.514, -1.278, -6.209], [-5.037, -3.752, -6.213], [-5.035, -6.292, -6.185], [-3.775, -1.256, -5.333], [-3.766, -6.292, -5.339], [-6.299, -6.291, -5.342], [-3.771, -3.779, -5.339], [-1.253, -1.259, -5.334], [-1.259, -3.78, -5.337], [-3.781, 0.006, -4.45], [-6.3, -5.037, -4.45], [-1.259, -2.522, -4.448], [-3.772, -7.552, -4.447], [-3.771, -5.036, -4.446], [-3.777, -2.517, -4.447], [-5.036, -5.036, -3.561], [-5.036, -2.518, -3.561], [-2.518, -5.036, -3.561], [-2.518, -2.518, -3.561], [-2.518, 0.0, -3.561], [0.0, 0.0, -3.561], [-5.036, -3.777, -2.67], [-5.036, -1.259, -2.67], [-2.518, -3.777, -2.67], [-2.518, -1.259, -2.67], [-5.036, -6.294, -2.67], [-2.518, -6.294, -2.67], [-3.777, -6.294, -1.78], [-3.777, -3.777, -1.78], [-6.294, -6.294, -1.78], [-6.294, -3.777, -1.78], [-1.259, -1.259, -1.78], [-3.777, -1.259, -1.78], [-3.777, -5.036, -0.89], [-3.777, -2.518, -0.89], [-6.294, -5.036, -0.89], [-1.259, -2.518, -0.89], [-1.259, 0.0, -0.89], [-3.777, 0.0, -0.89], [-2.518, -7.553, 0.0], [-2.518, -5.036, 0.0], [-5.036, -7.553, 0.0], [-5.036, -5.036, 0.0], [-5.036, -2.518, 0.0], [-2.518, -2.518, 0.0], [-2.518, -6.294, 0.89], [-2.518, -3.777, 0.89], [-5.036, -6.294, 0.89], [-5.036, -3.777, 0.89], [-5.036, -1.259, 0.89], [-2.518, -1.259, 0.89], [-3.777, -1.259, 1.78], [-6.294, -6.294, 1.78], [-1.259, -1.259, 1.78], [-3.777, -6.294, 1.78], [-3.777, -3.777, 1.78], [-1.259, -3.777, 1.78], [-6.294, -7.553, 2.67], [-6.294, -5.036, 2.67], [-3.777, -7.553, 2.67], [-3.777, -5.036, 2.67], [-3.777, -2.518, 2.67], [-1.259, -2.518, 2.67], [-2.518, -2.518, 3.561], [-5.036, -7.553, 3.561], [-5.036, -2.518, 3.561], [-2.518, -7.553, 3.561], [-2.518, -5.036, 3.561], [-5.036, -5.036, 3.561], [-5.033, -3.776, 4.449], [-5.033, -1.253, 4.451], [-5.032, -6.296, 4.449], [-2.514, -1.26, 4.451], [-2.512, -6.293, 4.453], [-2.512, -3.78, 4.453], [-6.286, -3.779, 5.342], [-3.774, -1.259, 5.336], [-6.285, -6.291, 5.34], [-3.778, -6.289, 5.338], [-1.256, -1.259, 5.34], [-3.778, -3.78, 5.337], [-3.771, 0.002, 6.226], [-6.278, -5.036, 6.236], [-3.777, -2.52, 6.222], [-1.253, -2.519, 6.23], [-3.78, -5.034, 6.232], [-1.26, 0.005, 6.225], [-2.512, -5.04, 7.081], [-5.032, -0.025, 7.099], [-2.519, -2.5, 7.103], [-5.032, -2.543, 7.134], [-5.034, -7.527, 7.133], [-5.029, -5.035, 7.174], [-2.514, -3.772, 7.938], [-2.508, -6.31, 7.938], [-2.513, -1.188, 8.008], [-5.033, -1.327, 8.009], [-5.036, -3.781, 8.092], [-5.033, -6.289, 8.094], [-3.702, -3.776, 8.904], [-1.256, -1.258, 8.916], [-3.773, -1.262, 8.91], [-3.69, -6.301, 8.905], [-1.337, -3.77, 8.923], [-6.363, -6.296, 8.926], [-3.351, -5.044, 9.714], [-1.684, -2.496, 9.734], [-3.367, -2.515, 9.729], [-0.816, -0.013, 9.743], [-1.706, -5.025, 9.743], [-4.184, -0.016, 9.737], [-3.762, -5.102, 11.015], [-1.295, -2.493, 11.04], [-3.781, -2.569, 11.04], [-1.105, -0.019, 11.088], [-6.401, -5.003, 11.084], [-3.798, -0.009, 11.068], [-5.058, -1.57, 12.36], [-2.568, -6.156, 12.379], [-5.015, -4.654, 12.471], [-2.504, -3.118, 12.498], [-2.511, -0.08, 12.524], [-5.804, -3.106, 13.578], [-5.83, -6.135, 13.586], [-3.311, -1.606, 13.585], [-3.302, -4.638, 13.621], [-0.775, -0.105, 13.629], [-1.618, -1.603, 14.958], [-4.141, -3.125, 14.955], [-4.139, -6.14, 14.968], [-1.629, -4.628, 14.954], [-4.152, -0.096, 14.959], [-4.961, -4.628, 16.172], [-2.444, -3.115, 16.174], [-4.962, -1.609, 16.163], [-2.447, -0.097, 16.179], [-2.446, -6.135, 16.167], [-0.758, -0.095, 17.464], [-5.793, -6.138, 17.459], [-3.274, -4.626, 17.461], [-5.795, -3.117, 17.455], [-3.276, -1.606, 17.455], [-4.102, -6.136, 18.711], [-1.584, -4.625, 18.713], [-4.101, -3.115, 18.715], [-1.582, -1.603, 18.71], [-4.102, -0.094, 18.716], [-4.926, -1.602, 19.962], [-2.409, -0.092, 19.971], [-2.408, -6.134, 19.971], [-4.928, -4.624, 19.965], [-2.409, -3.112, 19.967], [-0.722, -0.089, 21.263], [-5.758, -6.136, 21.252], [-3.242, -4.623, 21.254], [-5.757, -3.116, 21.259], [-3.238, -1.6, 21.247]]}}], "run_times": ["structure search with the learned potential PET-MAD, 4 runs (176 to 269 atoms): 889 to 1,742 s each on 16 vCPUs (AMD EPYC, Intel Xeon).", "r²SCAN relaxation in our DFT code (199 atoms): 440 s on 16 vCPUs (Intel Xeon).", "r²SCAN single point in our DFT code (199 atoms): 476 s on 16 vCPUs (AMD EPYC)."]}